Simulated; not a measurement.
{"formula": "SrCa3Ti4O12", "space_group": "Pm", "property": "electronic permittivity and Born charges", "method": {"name": "HSE06 perturbation theory, with the ions held, on the structure from r²SCAN", "program": "dft", "known_error": "In our tests of HSE06 on 19 crystals without moments, the electronic permittivity was typically 2% from the measured one, and at worst 35% too low."}, "notes": ["The indices and the reflectance, at normal incidence, hold well below the gap and above the vibrations, and the polarisability is by Clausius and Mossotti's relation. A single permittivity is a mean over directions, and the single index and the reflectance follow from the mean electronic permittivity. The principal indices are listed lowest first, and the birefringence is their spread.", "Tensors have x along a and y in the plane of a and b, and a Born tensor is that of the atom at its site's listed position, with a row for each direction of the field. An element's sites are numbered in the structure's order.", "The structure's stability wasn't tested in HSE06.", "The remaining notes are on the crystal's structure and ground state.", "The gap in r²SCAN is typically 20 to 30% too narrow, by our tests."], "structure": {"cell": {"a": 5.421, "b": 7.679, "c": 5.462, "beta": 89.87}, "sites": [["Sr", "1a", -0.0031, 0, -0.0026], ["Ca", "1a", 0.4854, 0, 0.5129], ["Ca", "1b", 0.497, 0.5, 0.4457], ["Ca", "1b", 0.9851, 0.5, 0.9358], ["Ti", "2c", 0.4865, 0.252, 0.9775], ["Ti", "2c", 0.9892, 0.2535, 0.4719], ["O", "1a", 0.5466, 0, 0.9554], ["O", "1a", 0.926, 0, 0.4778], ["O", "1b", 0.0665, 0.5, 0.4864], ["O", "1b", 0.4225, 0.5, 0.0045], ["O", "2c", 0.2179, 0.2267, 0.7586], ["O", "2c", 0.2865, 0.2126, 0.267], ["O", "2c", 0.7154, 0.291, 0.6954], ["O", "2c", 0.7848, 0.2871, 0.1919]], "relaxed_in": "r²SCAN", "starting_structure": "a calculated one from the Materials Project"}, "values": {"electronic_permittivity": 5.01, "refractive_index": 2.24, "principal_refractive_indices": [2.23, 2.242, 2.243], "birefringence": 0.013, "reflectance_below_the_gap": 0.146, "electronic_polarisability_Å3_per_formula_unit": 31.1, "electronic_permittivity_tensor": [[4.97, 0, 0], [0, 5.03, 0], [0, 0, 5.03]], "born_charges_e": [{"site": "Sr", "mean": 2.47, "tensor": [[2.54, 0, -0.13], [0, 2.46, 0], [-0.11, 0, 2.4]]}, {"site": "Ca1", "mean": 2.45, "tensor": [[2.44, 0, 0.17], [0, 2.43, 0], [0.15, 0, 2.49]]}, {"site": "Ca2", "mean": 2.43, "tensor": [[2.53, 0, 0.13], [0, 2.39, 0], [0.17, 0, 2.39]]}, {"site": "Ca3", "mean": 2.43, "tensor": [[2.4, 0, -0.08], [0, 2.42, 0], [-0.13, 0, 2.46]]}, {"site": "Ti1", "mean": 6.6, "tensor": [[6.46, 0.61, -0.41], [-0.49, 6.69, 0.24], [0.4, -0.01, 6.63]]}, {"site": "Ti2", "mean": 6.58, "tensor": [[6.51, -0.6, 0.44], [0.58, 6.64, 0.03], [-0.37, 0.12, 6.61]]}, {"site": "O1", "mean": -3.05, "tensor": [[-2.06, 0, 0.06], [0, -5.25, 0], [-0.07, 0, -1.83]]}, {"site": "O2", "mean": -3.01, "tensor": [[-1.94, 0, 0.01], [0, -5.22, 0], [0.11, 0, -1.86]]}, {"site": "O3", "mean": -3.04, "tensor": [[-2.02, 0, -0.06], [0, -5.3, 0], [0.09, 0, -1.81]]}, {"site": "O4", "mean": -3.03, "tensor": [[-1.91, 0, 0.01], [0, -5.36, 0], [-0.11, 0, -1.82]]}, {"site": "O5", "mean": -3.02, "tensor": [[-3.57, -0.05, -1.68], [0, -1.93, 0.06], [-1.73, 0, -3.58]]}, {"site": "O6", "mean": -3.0, "tensor": [[-3.43, -0.01, 1.56], [0.03, -1.91, 0.06], [1.65, 0.09, -3.65]]}, {"site": "O7", "mean": -3.0, "tensor": [[-3.53, 0.01, 1.64], [-0.02, -1.9, 0.05], [1.67, 0.02, -3.57]]}, {"site": "O8", "mean": -2.98, "tensor": [[-3.43, 0.07, -1.61], [0.03, -1.87, 0.07], [-1.67, 0.09, -3.65]]}]}, "ground_state": {"method": "r²SCAN", "program": "dft", "energy_above_hull_meV_per_atom": 11, "magnetic_order": "none"}, "run_times": {"this_property": ["HSE06 single point (20 atoms, 24 k-points): 33 s on 16 vCPUs (Intel Xeon).", "HSE06 DFPT permittivity and Born charges with their ground state (20 atoms, 24 k-points, further k-points of its own for the field's response): 6.3 min on 16 vCPUs (Intel Xeon).", "Together these used 1.8 vCPU-hours."]}}